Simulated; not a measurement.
{"formula": "C5H6O4Zn", "space_group": "P2/c", "property": "band gap", "method": {"name": "HSE06, without phonons or spin–orbit coupling, but for the values that name the coupling", "program": "dft"}, "notes": ["Coordinates of k are in the reciprocal axes of the conventional cell."], "caution": "The crystal's structure or ground state is in some doubt; see the notes after the results.", "structure": {"cell": {"a": 13.613, "b": 4.729, "c": 9.09, "beta": 89.23}, "sites": [["Zn", "4g", 0.2471, 0.0186, 0.5032], ["H", "4g", 0.03, 0.2404, 0.4075], ["H", "4g", 0.0413, 0.2873, 0.6759], ["H", "4g", 0.1136, 0.2521, 0.2622], ["H", "4g", 0.3769, 0.4472, 0.6037], ["H", "4g", 0.4568, 0.1593, 0.5931], ["H", "4g", 0.4637, 0.3818, 0.3308], ["C", "2e", 0, 0.573, 0.25], ["C", "2f", 0.5, 0.5192, 0.25], ["C", "4g", 0.0703, 0.388, 0.3361], ["C", "4g", 0.1419, 0.4549, 0.9301], ["C", "4g", 0.3534, 0.1411, 0.7675], ["C", "4g", 0.4226, 0.3079, 0.6706], ["O", "4g", 0.1302, 0.1915, 0.9476], ["O", "4g", 0.2126, 0.4175, 0.4903], ["O", "4g", 0.2832, -0.0034, 0.2108], ["O", "4g", 0.3646, 0.1396, 0.9053]], "relaxed_in": "r²SCAN+rVV10", "starting_structure": "a measured one from the Crystallography Open Database"}, "values": {"band_gap_eV": 6.76, "gap_type": "indirect", "valence_top_at": "zone-boundary point k = (0, 0.5, 0)", "conduction_bottom_at": "Γ", "least_direct_gap_eV": 6.85, "least_direct_gap_at": "Γ", "band_gap_with_spin_orbit_eV": 6.76}, "ground_state": {"method": "r²SCAN+rVV10", "program": "dft", "energy_above_hull_meV_per_atom": 105, "band_gap_eV": 5.32, "magnetic_order": "none"}, "notes_on_the_results": {"notes": ["Spin–orbit coupling doesn't change the gap in r²SCAN on this structure, and so is taken not to change HSE06's.", "The remaining notes are on the crystal's structure and ground state.", "Its volume ends 5% smaller than in the measured structure from which it began."], "on_the_method": {"known_error": "In our tests on 19 crystals other than halides to which it gave over 6 eV, HSE06 missed the measured gap, mostly an edge of absorption, by 0.65 eV on average, and was usually too narrow."}}, "run_times": {"this_property": ["HSE06 single point with band energies (64 atoms, 8 k-points, bands at 4 k-points): 40 s on 16 vCPUs (AMD EPYC).", "r²SCAN single point, 2 runs (64 atoms): 8 s (16 k-points) and 18 s (60 k-points) on 16 vCPUs (AMD EPYC).", "r²SCAN single point with band energies, 2 runs (64 atoms, 16 k-points): 13 s (bands at 21 k-points) and 38 s (bands at 55 k-points) on 16 vCPUs (AMD EPYC).", "r²SCAN+SOC single point with band energies (64 atoms, 16 k-points, with a search for the band edges over many further k-points): 22 s on 16 vCPUs (AMD EPYC).", "Together these used 37 vCPU-minutes.", "Of these, the runs added for a study of the band edges with spin–orbit coupling (methods run: r²SCAN, r²SCAN+SOC) used 26 vCPU-minutes.", "A calculation may also rest on runs that weren't added for it."]}}